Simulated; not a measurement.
{"property": "XPS core-level shifts at a defect", "host": "zinc-blende CdTe", "formula": "CdTe", "space_group": "F-43m", "defect": "Ag on a site of Cd next to an interstitial H", "symbol": "Ag_Cd–H_i(0)", "charge": 0, "series": ["Core-level shifts of Ag in zinc-blende CdTe", "Core-level shifts of the host's atoms around a guest on a site of Cd next to an interstitial H in zinc-blende CdTe"], "method": "Every value is calculated by DFT, and not measured, in the plane-wave PAW program VASP 6.6.1. The cell has 216 sites, on a lattice from r²SCAN in our DFT code, with one mean-value k-point, a cutoff of 320 eV and the PAW files Ag, Cd, H and Te_GW. The start is the lowest state of this charge in an earlier search of many sites, shapes and spins, in r²SCAN and HSE06. Its relaxation is in the meta-GGA r²SCAN, as a closed shell. That state's bonds, charges and core levels are used to choose at most three atoms, within 5.5 Å of the defect. On that structure, r²SCAN, the screened hybrid HSE06 and the GGA PBEsol give each one's binding energy as the difference of two total energies (ΔSCF), without and with a whole core hole. Its electron leaves the cell, the valence electrons relax, and the atoms and the other core electrons are held. The hole has no spin, and there is no spin–orbit coupling. Such an energy holds a constant of the PAW file, so only its shift is given, from a reference in the same supercell. Our own code aligns each cell with the perfect one by its far atoms' core levels, and takes out the potential of a charged defect's images, as Kumagai and Oba's point charges (Phys. Rev. B 89, 195205) in the crystal's calculated static permittivity. Bader charges are from critic2, with the smooth valence density summed in the whole density's basins, so they can differ from all-electron ones. The warm-ups start from neutral atoms' density, which in a charged cell draws a harmless warning from VASP's mixer (BRMIX).", "definitions": "A positive shift is to a higher binding energy. It's that between two peaks of one sample, with one Fermi level, in the limit of few defects. A defect that moves the Fermi level also moves all the peaks together, which isn't counted. A charged defect's own potential is counted, with no screening by free carriers or by a nearby defect of the other sign. The initial-state part is from the Kohn–Sham core level in the ground state, and the screening part is the rest, which is negative where the electrons screen the hole better than at the reference. The final state is the one that an SCF with a closed shell reached, and there are no satellites, widths or intensities. Few atoms lie beside a dilute defect, so a shift doesn't show that its peak could be seen. A small v is a vacancy.", "lab_check": "This method missed its lab check, whose mark was a mean miss of 25%. On 36 shifts of a host's atom with one or two known bonds changed, r²SCAN's mean miss was 0.63 eV, or 56% of the measured shifts' mean size (59% in HSE06 and 52% in PBEsol). Of the 34 that were measured at 0.3 eV or more, it gave 33 the right sign and 1 almost no shift, but it gave the smaller shift of Si–H in silicon the wrong sign. All are lines of O, C, Si, Ge or As, so no metal's line was checked, and none was measured at a lone defect in a bulk crystal. They are of the same bond at a surface, at an interface or in a film, where its strain, screening and charge differ. Our shift was too large in 13 of the 14 where our defect was charged (mostly O–H), and too small in 15 of the 22 where it was neutral. On 6 shifts between two forms of a guest, mostly in heavily doped or implanted samples, r²SCAN's mean miss was 2.55 eV (89%), with every sign right. Most of that miss is from two shifts in SiO₂ between forms of opposite charge, which it made about 2.5 times too large.", "known_error": "In our tests in r²SCAN, a cell about twice as large moved 35 shifts at 16 charged defects by a mean 0.02 eV (1.5% of their mean size) and at most 0.08, and 12 shifts at 6 neutral ones by a mean 0.04 eV (6%) and at most 0.15, at a deep defect in silicon. A cutoff of 600 eV with harder PAW files for the light elements moved 20 shifts by a mean 0.01 eV (0.7%). Like atoms' core levels in the perfect cells differ by up to 0.04 eV, and mostly by under 0.01, so a shift of under 0.1 eV means little. Searching 61 defects again, with three times the random moves, found a lower state at 7 of their 183 stable charges (4%).", "notes": ["H has no core level."], "lines": [{"line": "Ag 3d", "atom": "Ag1", "which": "the defect's own Ag", "neighbours_in_r²SCAN": "1 H at 2.06 Å and 3 Te at 2.72 Å", "Bader_charge_in_r²SCAN_e": 0.13, "against": "the line of Ag_Cd(-1) in the same crystal", "shift_eV": {"r²SCAN": 0.79, "HSE06": 0.79, "PBEsol": 0.73}, "agreement_between_methods": "The three methods agree on the sign. They span 0.06 eV, or 8% of their mean size.", "parts_in_r²SCAN_eV": {"initial_state": 0.84, "screening": -0.05}, "alignment_and_images_included_in_r²SCAN_eV": 0.19, "reference_sites_in_r²SCAN": [{"neighbours": "4 Te at 2.79 Å", "Bader_charge_e": 0.14}]}, {"line": "Te 3d", "atom": "Te3", "which": "a Te that is bonded to H, and is on or near a site of its own, 1.7 Å from the nearest part of the defect", "neighbours_in_r²SCAN": "1 H at 1.70 Å and 3 Cd at 2.92 Å", "Bader_charge_in_r²SCAN_e": -0.14, "against": "the line of Te in the perfect crystal", "shift_eV": {"r²SCAN": 0.82, "HSE06": 0.88, "PBEsol": 0.68}, "agreement_between_methods": "The three methods agree on the sign. They span 0.20 eV, or 25% of their mean size.", "parts_in_r²SCAN_eV": {"initial_state": 0.66, "screening": 0.16}, "alignment_and_images_included_in_r²SCAN_eV": 0.01, "reference_sites_in_r²SCAN": [{"neighbours": "4 Cd at 2.84 Å", "Bader_charge_e": -0.6}]}, {"line": "Te 3d", "atom": "Te6", "which": "of the Te at and around the defect, the one with the largest negative initial-state shift, which is on or near a site of its own, 2.7 Å from the nearest part of the defect", "neighbours_in_r²SCAN": "1 Ag at 2.72 Å and 3 Cd at 2.81 to 2.82 Å", "Bader_charge_in_r²SCAN_e": -0.53, "against": "the line of Te in the perfect crystal", "shift_eV": {"r²SCAN": -0.15, "HSE06": -0.17, "PBEsol": -0.12}, "agreement_between_methods": "The three methods agree on the sign. They span 0.05 eV, or 34% of their mean size.", "parts_in_r²SCAN_eV": {"initial_state": -0.15, "screening": 0.0}, "alignment_and_images_included_in_r²SCAN_eV": 0.01, "reference_sites_in_r²SCAN": [{"neighbours": "4 Cd at 2.84 Å", "Bader_charge_e": -0.6}]}], "structure_in_r²SCAN": {"shape": "One Ag lies 0.58 Å from a 4-fold site of Cd, with 1 H at 2.06 Å and 3 Te at 2.72 Å. One H lies between the sites, with 1 Te at 1.70 Å. Those two atoms are 2.06 Å apart.", "largest_force_eV_per_Å": 0.03, "triplet_above_the_closed_shell_at_this_structure_and_k_point_eV": 1.65, "nearest_and_most_shifted_atoms": {"columns": "atom, x, y and z (Å from the defect's middle), Bader charge (e), and initial-state shift (eV; Ag 3d, Cd 3d and Te 3d) from its own site in the perfect crystal, or for one of the defect's own atoms from its reference", "rows": ["Ag1 0.596 0.593 -0.594 +0.13 +0.84", "H2 -0.596 -0.593 0.594 -0.15 –", "Te3 -1.577 -1.579 1.578 -0.14 +0.66", "Te4 1.901 1.897 1.409 -0.53 -0.15", "Te5 -1.407 1.897 -1.899 -0.53 -0.15", "Te6 1.899 -1.411 -1.899 -0.53 -0.15", "Cd7 -3.113 -3.113 -0.371 +0.59 +0.14", "Cd8 -3.115 0.369 3.113 +0.59 +0.14", "Cd9 0.372 -3.113 3.111 +0.59 +0.14", "Cd10 3.530 3.527 -0.216 +0.59 -0.08", "Cd11 3.529 0.215 -3.529 +0.59 -0.08", "Cd12 0.217 3.528 -3.529 +0.59 -0.08", "Cd13 0.288 3.559 3.002 +0.59 -0.05", "Cd14 3.563 0.286 3.002 +0.59 -0.05", "Cd15 -3.000 3.559 -0.288 +0.59 -0.05", "Cd16 3.562 -3.003 -0.289 +0.59 -0.05"]}, "references": {"Ag_Cd(-1)": "One Ag lies on a 4-fold site of Cd, with 4 Te at 2.79 Å."}, "primitive_cell_Å": ["3.2787 -3.2787 0.0000", "-3.2787 0.0000 -3.2787", "3.2787 3.2787 0.0000"], "supercell_matrix": [[-3, -6, -3], [-3, 0, 3], [-3, 0, -3]], "nearest_image_Å": 19.7}, "run_times": ["r²SCAN relaxation in VASP, with core levels and a triplet's single point, 2 runs (216 to 217 atoms): 3,486 to 4,219 s each on 16 vCPUs (AMD EPYC, Intel Xeon).", "r²SCAN relaxation of the perfect cell in VASP, with core levels (216 atoms): 1,719 s on 16 vCPUs (AMD EPYC).", "r²SCAN single point in VASP, and its Bader charges in critic2, 3 runs (216 to 217 atoms): 1,563 to 2,111 s each on 16 vCPUs (AMD EPYC, Intel Xeon).", "r²SCAN single points without a core hole and with each, in VASP, from a semilocal warm-up, 3 runs (216 to 217 atoms): 2,714 to 6,581 s each on 16 vCPUs (Intel Xeon).", "HSE06 single point without a core hole, in VASP, from a semilocal warm-up, 3 runs (216 to 217 atoms): 4,945 to 6,402 s each on 16 vCPUs (AMD EPYC, Intel Xeon).", "HSE06 single point with a core hole, in VASP, from a semilocal warm-up, 5 runs (216 to 217 atoms): 4,794 to 7,709 s each on 16 vCPUs (AMD EPYC, Intel Xeon).", "PBEsol single points without a core hole and with each, in VASP, from a semilocal warm-up, 3 runs (216 to 217 atoms): 1,356 to 3,032 s each on 16 vCPUs (AMD EPYC, Intel Xeon).", "PBEsol single point without a core hole, in VASP, from a semilocal warm-up (216 atoms): 646 s on 16 vCPUs (Intel Xeon)."]}